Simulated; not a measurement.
{"formula": "AgAlP2S6", "space_group": "Fdd2", "property": "point defect", "of": {"defect": "S vacancy", "site": ["S", "16b", 0.0297, 0.265, 0.6643]}, "method": {"name": "DD-RSH-CAM supercell at one k-point, with the atoms held where r²SCAN left them after a search in PBEsol, and corrected for its size", "program": "VASP 6.6.1, with our DFT code for the band gap and the permittivities, and pydefect 0.10.1 for the correction", "known_error": "Seven anion vacancies' levels were 0.2 eV from measured ones on average."}, "notes": ["Only the nearest neighbours are listed, so longer bonds may be left out.", "The remaining notes are on the crystal's structure and ground state.", "r²SCAN puts Cu's and Ag's filled d levels too high, so such a compound's gap is typically 0.6 to 1.1 eV too narrow, and can close."], "caution": "Some of these results are doubtful; see the notes after them.", "values": {"host_band_gap_eV": 3.9, "stable_charges": null, "transition_levels": [{"charges": "0/-2", "above_valence_band_eV": null, "below_conduction_band_eV": null}]}, "structure": {"cell": {"a": 7.941, "b": 10.835, "c": 20.786}, "sites": [["Ag", "8a", 0, 0, 0], ["Al", "8a", 0, 0, 0.3304], ["P", "16b", 0.1132, 0.4408, 0.671], ["S", "16b", 0.0054, 0.2762, 0.8421], ["S", "16b", 0.0205, 0.2442, 0.5043], ["S", "16b", 0.0297, 0.265, 0.6643]], "relaxed_in": "r²SCAN", "starting_structure": "a guess, made by putting other elements into another crystal's structure, and relaxing or resizing it with learned potentials"}, "ground_state": {"method": "r²SCAN", "program": "our DFT code", "energy_above_hull_meV_per_atom": 0, "magnetic_order": "none"}, "notes_on_the_results": {"notes": ["Charges from +2 to −2 were calculated, in a supercell of 60 atoms whose images lie 10.8 Å apart. There, at one mean-value k-point, away from Γ, VASP relaxed 17 defect structures with PBEsol, and then, with r²SCAN, the best at each charge that the defect held. A relaxation stops, often at its first step in the second functional, once it is predicted to gain under 4 meV more in the first or 8 meV in the second, and that gain is counted. One that runs out of steps may have up to 50 meV left. The size correction (after Kumagai and Oba) uses a static permittivity of 7.4 to 12.9 by axis. Of three sites it is on the one that is lowest at a charge of 0, by 0.14 and 0.42 eV in PBEsol. Its other charges were started only there, and on another site its levels may differ.", "VASP then ran DD-RSH-CAM on three of the defect's structures and on the perfect cell, with the atoms held. Those are the states that were stable in r²SCAN or might become so, and the hybrid hasn't tested any other charge. The valence-band top is the perfect cell's highest level, moved by r²SCAN's step from its k-point to the true top, and the gap of 3.9 eV is DD-RSH-CAM's by our DFT code. DD-RSH-CAM's share of exact exchange falls from 100% at short range to 20% at long range, which is the inverse of the crystal's electronic permittivity, and is half way between at 0.4 Å.", "The study in r²SCAN has these doubts. At a charge of −2, but for the move of the conduction-band bottom to HSE06's, electrons are bound hardly more deeply than in the perfect crystal, if at all, and may lie on the host. So that charge isn't counted. A separate search, for the crystal's doping limits, found this defect lower, with a formation energy at the valence-band top of 0.31 eV at a charge of +2, though perhaps on another site. So a stable charge or a level may be missing or wrong here. Whether a charge more negative than 0 is stable isn't known, since that turns on an energy that this method can't give. The hybrid ran only on its structures, so a level beside a charge of −2 isn't settled here either.", "As the Fermi level rises through the gap, the defect's charge seems to go from 0 to −2. (0/−2) isn't settled, and came out 3.46 eV above the valence-band top and 0.44 eV below the conduction-band bottom. It takes more than one electron at once (negative U), and there the charge −1 lies 0.48 eV higher. No positive state was found to be stable in the gap.", "Counting from the valence-band top, the study from r²SCAN's energies, in HSE06's gap of 3.2 eV, has (0/−2) at 2.84 eV. That puts (0/−2) 0.32 eV below HSE06's conduction-band bottom. Not all of that study's levels are settled.", "At a charge of 0, its nearest P (at first 2.02 Å away) moves about 0.35 Å inwards. At a charge of −2, one S atom nearby moves 1.4 Å, to lie between two empty sites, and then has 1 Al at 2.14 Å and 1 Ag at 2.55 Å.", "The remaining notes are on the crystal's structure and ground state.", "Only estimates put some other structures of this formula higher, so one may still be lower. They rest on stored DFT results in our DFT code's r²SCAN+rVV10, shifted by a fit to the scale of our DFT code's r²SCAN. Only the shift depends on structures that a learned potential relaxed."]}, "run_times": {"this_property": ["Our DFT code, r²SCAN DFPT permittivity and Born charges with their ground state (20 atoms, 32 k-points, further k-points of its own for the field's response): 85 s on 16 vCPUs (Intel Xeon).", "Our DFT code, RPA@r²SCAN dielectric matrix at one q-point with its ground state (20 atoms, 2 k-points, 1,865 empty bands, 150 eV screening cutoff): 2.3 min on 16 vCPUs (Intel Xeon).", "Our DFT code, DD-RSH-CAM single point (20 atoms, 32 k-points): 3.3 min on 16 vCPUs (Intel Xeon).", "Our DFT code, DD-RSH-CAM's screened stand-in single point with band energies (20 atoms, 32 k-points, bands at 1 k-point): 2.9 min on 16 vCPUs (Intel Xeon).", "Our DFT code, r²SCAN single point (20 atoms, 32 k-points): 20 s on 4 vCPUs (Intel Xeon).", "Our DFT code, HSE06 single point with band energies (20 atoms, 32 k-points, bands at 1 k-point): 3.0 min on 16 vCPUs (Intel Xeon).", "Our DFT code, r²SCAN single point with band energies (20 atoms, 63 k-points, bands at 4 k-points): 21 s on 4 vCPUs (Intel Xeon).", "Our DFT code, r²SCAN DFPT Γ-point phonons, permittivity and Born charges with their ground state (20 atoms, 32 k-points, further k-points of its own for the field's response): 69 s on 16 vCPUs (Intel Xeon).", "pydefect, finite-size charge corrections, 15 runs: 2 to 3 s each on 4 vCPUs, summing to 34 s.", "Its runs, timed or not, include those on the perfect crystal, and the semilocal search for the defect's structures."]}}